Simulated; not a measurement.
{"formula": "Ta6MnSn2", "space_group": "P-62m", "property": "optical response and colour of a metal", "method": {"name": "r²SCAN", "program": "dft", "known_error": "In our tests on 21 metals, its reflectance near 633 nm missed the measured one by 4 percentage points in the median, but by 19 to 28 in copper, TiN and AuAl₂, and in an earlier test by 38 in VN."}, "notes": ["The spectrum is that of independent particles, without local fields or spin–orbit coupling. The free electrons' damping isn't calculated, but taken as 0.1 eV. The transitions between bands are smeared by 0.1 eV, and their lifetimes, which would smooth peaks and dips, are left out.", "A reflectance is a flat surface's at normal incidence, and the colour is that of its mirror reflection in daylight. They and ε are means over polarisations. The film is free-standing and has that mean ε, and the sunlight is AM1.5G. The sphere is far smaller than the wavelength, and a value for a range is a mean over photon energy.", "These are the figures of the magnetic order that is given, and can change much with that order. The plasma energy and colour can be far off if the moments are false.", "The lowest plasmon is taken as the first energy at which ε₁ rises through zero with an ε₂ under 2, or under 5 if that zero is sharp. The strongest peak of energy loss can lie far higher. Over 8 eV ε₁ often grazes zero, so the plasmon can be many eV wide, and another zero could have counted. Its energy hasn't been tested against measurement.", "The remaining notes are on the crystal's structure and ground state.", "r²SCAN puts grey tin, the reference for Sn, about 0.1 eV per atom too far below white tin, the metal (against the real difference in Mehl et al., arXiv:2010.07168). So a metal's formation energy can be about 0.1 eV too high for each Sn atom, as our fit to measured intermetallics also finds, with a wide scatter. That changes its energy above the hull only where elemental Sn is a competing phase.", "r²SCAN can give a metal moments that are too large, or that the real one lacks, and can choose the wrong order."], "structure": {"cell": {"a": 7.51, "c": 3.322}, "sites": [["Ta", "3f", 0.3849, 0, 0], ["Ta", "3g", 0.7522, 0, 0.5], ["Mn", "1a", 0, 0, 0], ["Sn", "2d", "1/3", "2/3", 0.5]], "relaxed_in": "r²SCAN", "starting_structure": "a calculated one from the Alexandria database"}, "values": {"unscreened_plasma_energy_of_free_electrons_eV": 3.09, "least_unscreened_plasma_energy_over_polarisations_eV": 2.45, "polarisation_of_plasmon_and_onset": "along c", "lowest_plasmon_eV": 19.9, "interband_onset_eV": null, "reflectance_percent": {"450 nm": 51, "550 nm": 53, "633 nm": 54, "650 nm": 54}, "permittivity_at_633_nm": {"ε1": 5.1, "ε2": 25}, "interband_ε2": {"0.5 eV": 66, "0.75 eV": 46, "1 eV": 37, "1.25 eV": 30, "1.5 eV": 31, "2 eV": 24, "3 eV": 18, "5 eV": 13}, "colour_CIELAB": {"L*": 78, "a*": 1, "b*": 2, "C*": 3}, "sunlight_absorbed_by_an_opaque_piece_percent": 44, "daylight_through_a_10_nm_film_percent": 20, "width_of_hyperbolic_range_eV": 0.0, "absorption_of_a_small_sphere_in_water_um2_per_um3": {"400 to 700 nm": 12, "700 to 1350 nm": 4.2}, "mean_interband_ε2_from_800_to_2500_nm": 39}, "ground_state": {"method": "r²SCAN", "program": "dft", "energy_above_hull_meV_per_atom": 119, "magnetic_order": "ferromagnetic"}, "notes_on_the_results": {"notes": ["The free electrons' plasma energy is 3.09 eV (2.4 across c and 4.1 along c). The plasmon is given for light polarised along c, where the crystal conducts best. That polarisation's ε₁ first rises through zero at 0.67 eV, but with an ε₂ of 50 that is too damped to count as a plasmon. The lowest zero that is sharp, or has little loss, is the plasmon at 19.90 eV.", "For light polarised along c, the ε₂ of the transitions between bands is already over 1 at 0.3 eV, the lowest energy that is looked at, so no onset is given. A clear window, in which it stays under 1 just above the plasmon, is looked for only where the plasmon lies under 5 eV.", "The absorption of a small sphere of it in water has no strong, clear peak between 0.5 and 5 eV, but rises to 41 μm² per μm³ by 5 eV. The sphere's plasmon needs ε₁ near −3.5 and a small ε₂.", "From 3.77 eV to 4.66 eV, ε₁ is negative for one polarisation and positive for another, and that is the widest of several such stretches. But to count as hyperbolic it has to be larger in size than ε₂ in both, and no such range is 0.05 eV wide. Within that stretch it comes nearest at 3.97 eV, where ε is 2.0 + 15i across c and −1.9 + 15i along c."]}, "run_times": {"this_property": ["r²SCAN single point with independent-particle optics (9 atoms, 720 k-points, 146 bands, k·p interpolation between the k-points, spin-polarised): 5.3 min on 4 vCPUs (Intel Xeon)."]}}